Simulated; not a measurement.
{"formula": "YMg2Au4Al", "space_group": "R-3m", "property": "Mössbauer parameters", "of": {"nucleus": "197Au"}, "method": {"name": "r²SCAN", "program": "dft", "known_error": "Those of linear gold(I) were 11 to 38% too small, and those of square-planar gold(III) up to 1.9 mm/s off, most of all where the measured one is near zero."}, "notes": ["Spin–orbit coupling is left out, which can move the gradients at and beside Au. In our tests it moved some heavy elements' by next to nothing, and Bi's in Bi₂Se₃ by over half.", "The line was fitted to shifts from −1.47 to +2.45 mm/s, so one outside that range may be further off."], "caution": "Some of these results are doubtful; see the notes after them.", "values": {"sites": {"Au1": {"isomer_shift_mm_per_s": null, "quadrupole_splitting_mm_per_s": 0.01}, "Au2": {"isomer_shift_mm_per_s": null, "quadrupole_splitting_mm_per_s": -0.24, "Vzz_1e21_V_per_m2": -2.3, "asymmetry": 0, "Vzz_axis": "along c (towards a neighbouring Al)"}}}, "structure": {"cell": {"a": 4.533, "c": 25.45}, "sites": [["Y", "3a", 0, 0, 0], ["Mg", "6c", 0, 0, 0.2422], ["Au", "6c", 0, 0, 0.1308], ["Au", "6c", 0, 0, 0.3945], ["Al", "3b", 0, 0, 0.5]], "relaxed_in": "r²SCAN", "starting_structure": "a calculated one from the Alexandria database"}, "ground_state": {"method": "r²SCAN", "program": "dft", "energy_above_hull_meV_per_atom": 75, "magnetic_order": "none"}, "notes_on_the_results": {"notes": ["The parameters are for atoms at rest. Velocities are for the γ ray of 77.3 keV. The splitting has the sign of eQVzz, for the ground level's tabulated quadrupole moment Q of +547 mb (Stone, IAEA, INDC(NDS)-0833, 2021). A site's number counts its element's sites in the structure's order.", "At Au1 the isomer shift comes out as +3.39 mm/s.", "At Au1, a coarser mesh of k-points changes the quadrupole splitting by 0.01 mm/s.", "So its gradient, in 10²¹ V/m², isn't given as a value: Vzz = +0.085 along c (towards a neighbouring Mg) and η = 0.", "At Au2 the isomer shift comes out as +6.48 mm/s.", "By Löwdin's projections in the DFT code, Au1's d orbitals hold 9.72 electrons, and dxy + dx²−y² − (dxz + dyz)/2 − dz² is −0.02, with z along the axis of Vzz; Au2's d orbitals hold 9.69 electrons, and dxy + dx²−y² − (dxz + dyz)/2 − dz² is +0.04, with z along the axis of Vzz. These counts move charge from anions to cations, so they compare only between sites with like neighbours, and to about 0.03 electron. A positive imbalance makes Vzz more positive, but uneven p orbitals, which aren't counted, often outweigh it.", "The isomer shift is against a source in Pt, from the density at the nucleus by a straight line that is fitted to the measured shifts of 12 sites. It misses those by nearly a fifth of their range, so the shift isn't given as a value."]}, "run_times": {"this_property": ["r²SCAN single point with electric field gradients (8 atoms, 2,916 k-points): 53 s on 4 vCPUs (Intel Xeon).", "r²SCAN single point with electric field gradients on a coarser k-mesh as a check (8 atoms, 1,372 k-points): 27 s on 4 vCPUs (Intel Xeon).", "r²SCAN single point (8 atoms, 722 k-points): 21 s on 4 vCPUs (AMD EPYC).", "Together these used 6.7 vCPU-minutes."]}}